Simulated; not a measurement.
{"formula": "MnTiTaO6", "space_group": "P4_2nm", "property": "a calculation that gave no result", "of": {"calculation": "magnetocrystalline anisotropy", "settings": {"functional": "r2SCAN", "self-consistent": false}}, "method": {"name": "magnetocrystalline anisotropy, for the crystal as relaxed in r²SCAN+U (U = 1.7 eV on Mn and 1.4 eV on Ti)", "program": "dft"}, "notes": ["The remaining notes are on the crystal's structure and ground state.", "In our tests on oxides, the gap in r²SCAN with a U missed measured ones by 0.5 eV on average, and was about as often too wide as too narrow.", "r²SCAN+U can choose the wrong magnetic order, or give one to a crystal that really has none."], "structure": {"cell": {"a": 4.7, "c": 8.914}, "sites": [["Mn", "2a", 0, 0, 0], ["Ti", "2a", 0, 0, 0.3334], ["Ta", "2a", 0, 0, 0.6651], ["O", "4c", 0.1872, 0.1872, 0.4961], ["O", "4c", 0.1947, 0.1947, 0.1652], ["O", "4c", 0.1962, 0.1962, 0.8322]], "relaxed_in": "r²SCAN+U (U = 1.7 eV on Mn and 1.4 eV on Ti)", "starting_structure": "a calculated one from the Alexandria database"}, "ground_state": {"method": "r²SCAN+U", "program": "dft", "energy_above_hull_meV_per_atom": 15, "magnetic_order": "antiferromagnetic"}, "notes_on_the_results": {"notes": ["The anisotropy is not settled, since the spins' response to spin–orbit coupling comes out unstable. An unstable response may be the method's fault, or the calculated collinear order may be no minimum."]}, "run_times": {"this_calculation": ["r²SCAN single point with force-theorem magnetic anisotropy, stopped by an error, 3 runs (36 atoms, 45 k-points, spin-polarised): 2.2 to 3.0 min each on 16 vCPUs (AMD EPYC), summing to 7.6 min."]}}